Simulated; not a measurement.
{"fragment": "HCO", "formula": "CHO", "face": "Ni(111)", "about": "Part of a network of reactions for the thermal atomic layer deposition of Ni on itself. The slab was cut from the crystal at rev-vdW-DF2's lattice (a = 3.497 Å), and is 6.1 Å thick, with its lowest 50% of atoms held. It's a magnet in rev-vdW-DF2, with up to 0.7 μB on an atom, and the learned potentials that proposed its structures take no spin. In rev-vdW-DF2's tests of this slab with Cl, CO and an adatom, a finer k-mesh than the energies' moved an energy of adsorption by up to 0.01 eV (0.8%), a wider cell (where the site was the same) by 0.007 eV (0.4%), and more held layers by 0.01 eV (0.6%), where the percentages are of those energies' mean size. r²SCAN+rVV10 makes the clean slab a stronger magnet than rev-vdW-DF2 does (0.81 μB an atom against 0.65), and can stand apart on it: counted from CH₄ and H₂, it puts a C atom 0.48 eV higher, against at most 0.13 on the pure metals without spin.", "method": "Plane-wave PAW DFT. rev-vdW-DF2 made the structures and vibrations, from starts that learned potentials proposed, and r²SCAN+rVV10, optB88-vdW and RPBE are single points on those structures. optB88-vdW is close kin to rev-vdW-DF2, so their agreement shows little, and RPBE has no dispersion, so it binds large fragments too weakly. A star marks what is adsorbed. Each fragment is alone in its cell on a clean face, where a film that grows is crowded and rough. Energies are electronic, with no zero-point energy unless they say so. The slab is Ni64, with its lowest 32 atoms held, in a cell of 0.85 nm² by 22.5 Å, with a dipole correction. Its k-mesh is 2×2 shifted for structures and 3×3 shifted for energies, which are extrapolated from a Gaussian smearing of 0.2 eV. Each energy had a search for lower electronic states. rev-vdW-DF2's also tested for a magnet, and the other methods have spin only where it found one. Free molecules and solids were relaxed in rev-vdW-DF2 too, in cells and meshes of their own, and each method has one cutoff for them and the slab. Atoms count as bonded within 1.22 times the sum of their covalent radii plus 0.1 Å, and hollows of different stacking aren't told apart. Wavenumbers are with the slab held still, so by the reduced mass the stretch of a bond to one of its atoms is too low, by up to about half where that atom is much the lighter.", "search": "The learned potential PET-MAD relaxed 40 starts, which were made by docking it at random sites. It then tried 16 changes to the lowest. Another learned potential relaxed 96 more starts. DFT relaxed 3 of the proposed structures.", "known_errors": ["Against 9 binding energies of H, O and small molecules on Ru, Rh and Ir, derived from measurements, the mean absolute error was 0.33 eV (29% of the mean size) in rev-vdW-DF2, 0.49 (43%) in r²SCAN+rVV10, 0.33 (29%) in optB88-vdW and 0.29 (25%) in RPBE. In rev-vdW-DF2, all of them were too strong. RPBE's error is mostly that of NH₃ and two alkanes, which it binds too weakly or not at all. In rev-vdW-DF2, 7 differences between them of over 0.2 eV (0.61 on average) were 25% off, and 100% had the right sign. So rev-vdW-DF2 missed our pass mark (0.2 eV and 25%, with differences under 50% off and 85% right in sign). Trends between faces are barely tested. No measured case had a halogen, a precursor or a large ligand, or was on Mo or a compound.", "A random 75 early fragments were searched again, about three times as hard and from another seed. In rev-vdW-DF2 that found a state over 0.1 eV lower (3% of a mean formation energy) in 6 of them, by at most 0.8 eV. The larger ones among them had had about 50 to 65 starts on PET-MAD, where later ones have 112."], "first_starts_that_became_something_else_on_PET-MAD": {"CO* + H*": 13}, "formation_energy_eV": {"reaction": "CH4(g) + H2O(g) → HCO* + 2.5 H2(g)", "rev-vdW-DF2": 1.47, "r²SCAN+rVV10": 1.66, "optB88-vdW": 1.41, "RPBE": 2.17, "range": "0.76 eV, 45% of their mean size (0.25 eV without RPBE)", "signs": "agree"}, "in_rev-vdW-DF2": {"bonded": "C to 2 Ni; O to 1 Ni", "bonds_to_the_slab_Å": {"C1–Ni(s)": [1.95, 1.95], "O3–Ni(s)": [1.94]}, "own_bonds_Å": {"C1–H2": 1.11, "C1–O3": 1.28}, "bader_charge_e": -0.43, "bader_charges_e": {"C1": 0.48, "H2": 0.08, "O3": -0.99}, "work_function_eV": {"clean": 5.33, "with_it": 5.23}, "d_band_centre_of_the_bonded_atoms_when_clean_eV": -1.46, "moment_of_the_cell_μB": {"clean": 41.45, "with_it": 40.28}, "largest_move_of_a_slab_atom_Å": 0.12, "wavenumbers_cm-1": "147 174 243 338 476 628 1168 1273 2858", "structure_Å": "C1 0.00 0.00 1.57; H2 0.00 0.74 2.40; O3 0.00 -1.24 1.92; Ni(s) -1.21 0.36 0.09; Ni(s) 1.21 0.36 0.09; Ni(s) 0.00 -1.88 0.09"}, "run_times": ["a search for a fragment's poses with the learned potential PET-MAD (67 atoms): 330 s on 16 vCPUs (Intel Xeon).", "relaxations with a learned potential, and not DFT (67 atoms): 7 s on one shared H100.", "rev-vdW-DF2 relaxation of a slab, 4 runs (64 to 67 atoms): 78 to 247 s each on 16 vCPUs (AMD EPYC).", "rev-vdW-DF2 single point on a slab, with a search for lower electronic states, 3 runs (64 to 67 atoms): 145 to 202 s each on 16 vCPUs (AMD EPYC, Intel Xeon).", "r²SCAN+rVV10 single point on a slab, with a search for lower electronic states, 2 runs (64 to 67 atoms): 543 to 550 s each on 16 vCPUs (AMD EPYC, Intel Xeon).", "optB88-vdW single point on a slab, with a search for lower electronic states, 2 runs (64 to 67 atoms): 144 to 158 s each on 16 vCPUs (AMD EPYC).", "RPBE single point on a slab, with a search for lower electronic states, 2 runs (64 to 67 atoms): 316 to 417 s each on 16 vCPUs (Intel Xeon).", "rev-vdW-DF2 force constants of an adsorbate by finite differences in the DFT code (67 atoms): 1,387 s on 16 vCPUs (Intel Xeon)."]}